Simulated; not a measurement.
{"formula": "NaMg2AlS4", "space_group": "I-42m", "property": "effective masses", "method": {"name": "r²SCAN without spin–orbit coupling or phonons, as the bare bands' conductivity masses, averaged over each edge's carriers at 300 K", "program": "The DFT code and BoltzTraP2 26.3.1", "known_error": "We have no test on bands as narrow as its holes', whose masses depend strongly on the functional, and whose real carriers often hop as small polarons, while in our tests the electrons' masses of 12 semiconductors were 8% off HSE06's."}, "notes": ["A carrier's mass is the harmonic mean over directions.", "The distance to the next band is the least at one k-point, among the states within 0.1 eV of the edge.", "Coordinates of k are in the reciprocal axes of the conventional cell.", "The remaining notes are on the crystal's structure and ground state.", "The gap in r²SCAN is typically 20 to 30% too narrow, by our tests."], "values": {"electron_mass_mₑ": 0.3, "electron_density_of_states_mass_mₑ": 0.3, "effective_density_of_conduction_states_at_300_K_per_cm3": 4e+18, "conduction_bottom_at": "Γ", "distance_to_the_next_conduction_band_eV": 0.15, "hole_mass_mₑ": 3.1, "hole_masses_by_direction_mₑ": {"in the ab plane": 2.9, "along c": 3.7}, "hole_density_of_states_mass_mₑ": 7.7, "effective_density_of_valence_states_at_300_K_per_cm3": 5.4e+20, "valence_top_at": "near k = (0.59, 0, 0)", "distance_to_the_next_valence_band_eV": 0.12}, "structure": {"cell": {"a": 5.98, "c": 10.151}, "sites": [["Na", "2a", 0, 0, 0], ["Mg", "4d", 0, 0.5, 0.25], ["Al", "2b", 0, 0, 0.5], ["S", "8i", 0.2182, 0.2182, 0.3725]], "relaxed_in": "r²SCAN", "starting_structure": "a calculated one from the Alexandria database"}, "ground_state": {"method": "r²SCAN", "program": "dft", "energy_above_hull_meV_per_atom": 30, "magnetic_order": "none"}, "run_times": {"this_property": ["r²SCAN single point with band energies, 2 runs (8 atoms, 75 k-points): 13 s (bands at 38 k-points) and 19 s (bands at 39 k-points) on 4 vCPUs (Intel Xeon).", "r²SCAN single point with band energies, 4 runs (8 atoms, 75 k-points): from 10 s to 17 s (both of those: bands at 320 k-points) on 16 vCPUs (Intel Xeon), summing to 56 s.", "BoltzTraP2, band interpolation and Boltzmann transport (8 atoms, 5 bands, 502 irreducible k-points): 21 s on 4 vCPUs (AMD EPYC).", "Together these used 18 vCPU-minutes."]}}